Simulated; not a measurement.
{"formula": "Sc3Ru2Zn", "space_group": "P4/mmm", "property": "electric field gradients and quadrupole couplings", "method": {"name": "r²SCAN", "program": "dft", "known_error": "In our tests on 74 crystals, 83 quadrupole couplings of various elements lay typically 10% from the measured ones, and within 25% four times in five, though small ones can be far off."}, "notes": ["The gradients are for atoms at rest. Vzz is the tensor's principal value of largest size. A coupling is the size of eQVzz/h, for the isotope's tabulated quadrupole moment Q (Stone, IAEA, INDC(NDS)-0833, 2021). A site's number counts its element's sites in the structure's order."], "caution": "Some of these results are doubtful; see the notes after them.", "values": {"sites": {"Sc1": {"Vzz_1e21_V_per_m2": -0.21, "asymmetry": 0.0, "Vzz_axis": "along c (towards a neighbouring Sc)", "isotope": "45Sc", "quadrupole_coupling_size_MHz": 1.11, "highest_NQR_line_MHz": 0.238}, "Sc2": {"Vzz_1e21_V_per_m2": 0.83, "asymmetry": 0.0, "Vzz_axis": "along c", "isotope": "45Sc", "quadrupole_coupling_size_MHz": 4.43, "highest_NQR_line_MHz": 0.95}, "Ru": {"Vzz_1e21_V_per_m2": 2.68, "asymmetry": 0.0, "isotope": "101Ru", "quadrupole_coupling_size_MHz": 29.8, "highest_NQR_line_MHz": 8.94}, "Zn": {"Vzz_1e21_V_per_m2": -1.87, "asymmetry": 0.0, "isotope": "67Zn", "quadrupole_coupling_size_MHz": 5.52, "highest_NQR_line_MHz": 1.66}}}, "structure": {"cell": {"a": 3.243, "c": 9.749}, "sites": [["Sc", "1a", 0, 0, 0], ["Sc", "2g", 0, 0, 0.3168], ["Ru", "2h", 0.5, 0.5, 0.1666], ["Zn", "1d", 0.5, 0.5, 0.5]], "relaxed_in": "r²SCAN", "starting_structure": "a calculated one, made by putting other elements into a structure from the Materials Project or the Crystallography Open Database and relaxing it with the learned potential PET-OMat"}, "ground_state": {"method": "r²SCAN", "program": "dft", "energy_above_hull_meV_per_atom": 1, "magnetic_order": "none"}, "notes_on_the_results": {"notes": ["At Sc1, a coarser mesh of k-points changes the gradient by 23%.", "At Ru and Zn, a coarser mesh of k-points may change the gradient by up to a quarter, or by 0.04 × 10²¹ V/m² where it is small."]}, "run_times": {"this_property": ["r²SCAN single point with electric field gradients (6 atoms, 3,888 k-points): 14 s on 16 vCPUs (AMD EPYC).", "r²SCAN single point with electric field gradients (6 atoms, 1,800 k-points): 20 s on 4 vCPUs (AMD EPYC).", "Together these used 5.1 vCPU-minutes."]}}